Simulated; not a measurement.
{"formula": "Hg2AsCl2", "space_group": "C2/m", "property": "electric field gradients and quadrupole couplings", "method": {"name": "r²SCAN+rVV10", "program": "dft", "known_error": "These runs use's own PAW data, which differ from the ground state's."}, "notes": ["The gradients are for atoms at rest. Vzz is the tensor's principal value of largest size. A coupling is the size of eQVzz/h, for the isotope's tabulated quadrupole moment Q (Stone, IAEA, INDC(NDS)-0833, 2021). A site's number counts its element's sites in the structure's order.", "Spin–orbit coupling is left out, which can move the gradients at and beside Hg. In our tests it moved some heavy elements' by next to nothing, and Bi's in Bi₂Se₃ by over half.", "The remaining notes are on the crystal's structure and ground state.", "The gap in r²SCAN+rVV10 is typically 20 to 30% too narrow, by our tests."], "structure": {"cell": {"a": 14.029, "b": 8.231, "c": 8.862, "beta": 97.2}, "sites": [["Hg", "4i", 0.2185, 0, 0.4793], ["Hg", "4i", 0.2775, 0, 0.9583], ["Hg", "8j", 0.0183, 0.247, 0.7561], ["As", "4i", 0.0423, 0, 0.3898], ["As", "4i", 0.4442, 0, 0.0919], ["Cl", "4i", 0.1103, 0, 0.0148], ["Cl", "4i", 0.3913, 0, 0.5198], ["Cl", "8j", 0.2313, 0.2247, 0.7389]], "relaxed_in": "r²SCAN+rVV10", "starting_structure": "a measured one from the Crystallography Open Database"}, "values": {"sites": {"Hg1": {"Vzz_1e21_V_per_m2": -47.6, "asymmetry": 0.12, "Vzz_axis": "along its bonds to As and Cl", "isotope": "201Hg", "quadrupole_coupling_size_MHz": 445, "highest_NQR_line_MHz": 223}, "Hg2": {"Vzz_1e21_V_per_m2": -36.9, "asymmetry": 0.35, "Vzz_axis": "at 26° to its shortest bond (to Cl)", "isotope": "201Hg", "quadrupole_coupling_size_MHz": 345, "highest_NQR_line_MHz": 176}, "Hg3": {"Vzz_1e21_V_per_m2": -63.9, "asymmetry": 0.18, "Vzz_axis": "towards a neighbouring As", "isotope": "201Hg", "quadrupole_coupling_size_MHz": 598, "highest_NQR_line_MHz": 300}, "As1": {"Vzz_1e21_V_per_m2": 11.2, "asymmetry": 0.09, "isotope": "75As", "quadrupole_coupling_size_MHz": 84.2, "highest_NQR_line_MHz": 42.2}, "As2": {"Vzz_1e21_V_per_m2": 10.8, "asymmetry": 0.07, "isotope": "75As", "quadrupole_coupling_size_MHz": 81.2, "highest_NQR_line_MHz": 40.6}, "Cl1": {"Vzz_1e21_V_per_m2": 12.3, "asymmetry": 0.09, "isotope": "35Cl", "quadrupole_coupling_size_MHz": 24.3, "highest_NQR_line_MHz": 12.2}, "Cl2": {"Vzz_1e21_V_per_m2": 16.7, "asymmetry": 0.07, "isotope": "35Cl", "quadrupole_coupling_size_MHz": 33.0, "highest_NQR_line_MHz": 16.5}, "Cl3": {"Vzz_1e21_V_per_m2": 5.37, "asymmetry": 0.07, "isotope": "35Cl", "quadrupole_coupling_size_MHz": 10.6, "highest_NQR_line_MHz": 5.31}}}, "ground_state": {"method": "r²SCAN+rVV10", "program": "dft", "energy_above_hull_meV_per_atom": 0, "magnetic_order": "none"}, "notes_on_the_results": {"notes": ["We haven't compared a gradient at Hg1, Hg2 and Hg3 with measurement, so the known error doesn't cover it."]}, "run_times": {"this_property": ["r²SCAN+rVV10 single point with electric field gradients (20 atoms, 72 k-points): 52 s on 4 vCPUs (Intel Xeon)."]}}